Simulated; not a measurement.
{"material": "amorphous Mg₀.₅Y₀.₅O₀.₉₁N₀.₂₃ on monolayer WS₂", "family": "amorphous insulators on monolayer channels", "design": {"channel": "WS2", "host": "Y", "guest": "Mg", "share": 0.5, "nitrogen": 0.2}, "what": "one periodic stack of amorphous Mg₀.₅Y₀.₅O₀.₉₁N₀.₂₃ and monolayer WS₂, with two interfaces", "formula": "Mg29W12Y29H8N13O57S24", "method": "A stack is periodic, with one perfect trigonal prismatic sheet of 12 formula units between the two faces of a film of the insulator. The film was melted and quenched alone by the learned potential PET-MAD, with every mass set to 25 u, and four hydrogens on each face, which extra anions balance (two H₂O in an oxide). Restraints kept it within 21 Å, the anions apart, and each hydrogen on an anion near its face. That potential, with D3's dispersion, laid the sheet on the film and set the stack's height. Then r²SCAN+rVV10 relaxed its atoms for up to about eight steps at Γ, and r²SCAN at one other k-point lined up the sheet and the film's middle by the potentials at their atoms. The insulator's edges are medians over 6 cells of the glass alone, which PET-MAD quenched and r²SCAN relaxed. They are from PBE0 with 1/ε∞ of exact exchange, in one snapshot of PET-MAD's zero-point and 300 K vibrations. The sheet is cut from the 2H crystal, as r²SCAN+rVV10 relaxes that. Its edges are the free sheet's in HSE06, each moved as spin–orbit coupling moves r²SCAN's. The code is our DFT code, but for the crystal, the spin–orbit shifts and the glass's ε∞, which are VASP's.", "check_against_measurements": {"summary": "This method failed its check, against 20 barriers for holes by photoemission on MoS₂ and WS₂ of one or more layers. A change of insulator was 1.31 eV off (root mean square), where 0.5 was allowed and predicting no change gives 1.28. The values were 1.0 eV off, and the worst, one each of TiO₂ and ZnO, 2.5 eV. Three changes of channel on silica were 0.95 eV off, against 0.57. Six conduction edges by internal photoemission were from 0.4 eV too low to 1.4 eV too high. These figures are from before hydrogen was tethered to the anions in the melt. The channel's gap, which the barrier for electrons subtracts, is unchecked, as are the density, the permittivity and the bonds.", "properties": {}}, "caveats": ["The barriers rest on the dipoles of the film's faces, which the potential and the assumed amount of hydrogen set, and the standard errors leave that out. The potential feels no long-range field, and nothing keeps a film unpolarised. So a stack's barriers are for the film's middle, between faces whose own can differ by 2 eV. An insulator that is grown on a sheet may meet it quite differently, and its screening of the sheet's gap isn't included.", "A stack has a gap if r²SCAN gives it over 0.3 eV at its one k-point. The others are averaged in, and the mean is unsound if they are the majority.", "By our own rule, a cell is partly crystallised if its cations' strongest Bragg peak is over half a perfect crystal's. Glassy ones have 0.15 to 0.4 of it, and some lie between.", "The hybrid's gaps of these glasses can miss those of real films by about 2 eV either way. Silica's is 9.9 eV against a measured 8.9 (Afanas'ev and Stesmans, 2000).", "The quick quench leaves defects in some films, such as molecules of water, or silicon with under four anions."], "against_photoemission": "This very pair wasn't compared. In the check's Y₂O₃ on monolayer WS₂, the barrier for holes is 1.40 eV below one group's measured value. Nitrogen moves the valence edge, and this design may miss by another amount.", "this_stack": {"electron_barrier_ev": 2.464, "hole_barrier_ev": -0.595, "r2scan_gap_at_one_k_point_ev": 0.712}, "mean_of_all_stacks": {"electron_barrier_ev": null, "hole_barrier_ev": null, "percent_with_a_gap": 31.25}, "partly_crystallised": false, "strongest_bragg_peak_of_the_cations": 0.246, "closest_pair_across_without_hydrogen": {"atoms": "S–O", "angstrom": 2.68}, "hydrogens_on_no_anion": 0, "oxygens_with_two_or_more_hydrogens": 0, "quench_ps": 15.3, "structure_from_learned_potential": {"lattice_angstrom": [[10.97, 0.0, 0.0], [-5.485, 9.5, 0.0], [0.0, 0.0, 24.435]], "sites_fractional": [["W", 0.1671, 0.6701, 0.0521], ["S", 0.8332, 0.3338, 0.9893], ["S", 0.8333, 0.3368, 0.1167], ["W", 0.3338, 0.002, 0.0526], ["S", 0.0012, 0.6697, 0.9879], ["S", 0.9997, 0.6684, 0.1163], ["W", 0.1662, 0.1674, 0.0533], ["S", 0.8344, 0.837, 0.9886], ["S", 0.8329, 0.8346, 0.1167], ["W", 0.3345, 0.5024, 0.0515], ["S", 0.9971, 0.1663, 0.9912], ["S", 0.0003, 0.17, 0.1175], ["W", 0.5001, 0.8354, 0.0527], ["S", 0.1663, 0.5021, 0.9883], ["S", 0.1696, 0.5042, 0.1151], ["W", 0.4992, 0.3325, 0.0507], ["S", 0.1673, 0.0029, 0.9886], ["S", 0.1675, 0.0024, 0.1171], ["W", 0.6668, 0.6698, 0.0516], ["S", 0.3321, 0.3328, 0.9887], ["S", 0.335, 0.336, 0.115], ["W", 0.8314, 0.001, 0.0538], ["S", 0.5006, 0.6701, 0.9879], ["S", 0.5001, 0.6672, 0.1161], ["W", 0.666, 0.1678, 0.0529], ["S", 0.3342, 0.8361, 0.9882], ["S", 0.3335, 0.8355, 0.1166], ["W", 0.8352, 0.5026, 0.0516], ["S", 0.5002, 0.1661, 0.9877], ["S", 0.4996, 0.1699, 0.1164], ["W", 0.0007, 0.8356, 0.0526], ["S", 0.668, 0.5029, 0.9874], ["S", 0.6641, 0.4989, 0.1134], ["W", 1.0, 0.3359, 0.0532], ["S", 0.6671, 0.0018, 0.9891], ["S", 0.6655, 0.002, 0.1175], ["Y", 0.4848, 0.8088, 0.8111], ["O", 0.2261, 0.3591, 0.7807], ["N", 0.4958, 0.6166, 0.8446], ["Y", 0.158, 0.0769, 0.5394], ["Y", 0.0031, 0.1942, 0.627], ["Mg", 0.7115, 0.1579, 0.6329], ["Y", 0.2987, 0.8733, 0.5712], ["Mg", 0.9253, 0.6909, 0.5332], ["N", 0.2439, 0.656, 0.2977], ["Mg", 0.9546, 0.9201, 0.8186], ["O", 0.5056, 0.0279, 0.8104], ["Mg", 0.7032, 0.9556, 0.3534], ["N", 0.6914, 0.3496, 0.6268], ["O", 0.5978, 0.7095, 0.622], ["Mg", 0.6541, 0.3211, 0.3253], ["O", 0.0789, 0.508, 0.7741], ["Mg", 0.3002, 0.2357, 0.6494], ["O", 0.4817, 0.331, 0.8707], ["O", 0.1077, 0.8515, 0.5365], ["Y", 0.9954, 0.4804, 0.3106], ["Mg", 0.4938, 0.1802, 0.5718], ["Y", 0.6359, 0.3602, 0.7151], ["O", 0.0034, 0.9911, 0.6039], ["O", 0.8789, 0.2554, 0.5737], ["O", 0.5068, 0.6395, 0.2728], ["O", 0.1235, 0.7438, 0.6408], ["O", 0.5918, 0.7093, 0.4543], ["N", 0.5894, 0.3703, 0.5183], ["Y", 0.1433, 0.2536, 0.4009], ["O", 0.2205, 0.8738, 0.7435], ["Y", 0.3368, 0.5309, 0.6244], ["Y", 0.1566, 0.8333, 0.8341], ["Mg", 0.2167, 0.1481, 0.258], ["Y", 0.6139, 0.5111, 0.5975], ["N", 0.4011, 0.6851, 0.7303], ["O", 0.638, 0.5119, 0.4127], ["O", 0.5837, 0.0833, 0.698], ["Y", 0.8989, 0.171, 0.2597], ["O", 0.0029, 0.0451, 0.252], ["N", 0.6996, 0.9619, 0.272], ["Mg", 0.7532, 0.1044, 0.5153], ["Y", 0.5652, 0.8563, 0.6743], ["N", 0.1705, 0.0408, 0.8372], ["O", 0.7827, 0.0005, 0.6471], ["Mg", 0.8378, 0.6798, 0.7509], ["O", 0.7787, 0.3174, 0.2657], ["O", 0.3431, 0.3457, 0.2331], ["Y", 0.1856, 0.4939, 0.8471], ["Y", 0.1558, 0.8418, 0.4508], ["Mg", 0.2765, 0.2162, 0.8847], ["Mg", 0.4112, 0.0324, 0.738], ["O", 0.2616, 0.2112, 0.3398], ["O", 0.8279, 0.6793, 0.5999], ["Mg", 0.2693, 0.3936, 0.5109], ["Mg", 0.7992, 0.8545, 0.6019], ["Y", 0.2686, 0.6347, 0.4039], ["O", 0.9643, 0.43, 0.8689], ["O", 0.3816, 0.7496, 0.608], ["O", 0.1546, 0.2993, 0.8886], ["Mg", 0.3539, 0.0995, 0.3423], ["N", 0.3379, 0.7917, 0.4787], ["O", 0.3482, 0.3338, 0.4518], ["Mg", 0.6902, 0.3668, 0.4389], ["O", 0.0585, 0.0641, 0.4578], ["O", 0.2906, 0.9259, 0.3794], ["O", 0.3408, 0.4868, 0.3687], ["Mg", 0.7586, 0.356, 0.5456], ["O", 0.2896, 0.019, 0.2701], ["Mg", 0.4463, 0.3583, 0.373], ["Mg", 0.4763, 0.799, 0.2821], ["Y", 0.1962, 0.6717, 0.714], ["O", 0.2765, 0.7239, 0.8494], ["Y", 0.811, 0.8453, 0.2613], ["O", 0.9493, 0.5314, 0.5442], ["Mg", 0.4344, 0.224, 0.4658], ["O", 0.0744, 0.6612, 0.3868], ["O", 0.1213, 0.4645, 0.6604], ["Y", 0.826, 0.8974, 0.4528], ["Mg", 0.8472, 0.2504, 0.4021], ["Y", 0.6581, 0.5428, 0.8554], ["O", 0.9119, 0.7426, 0.4562], ["Y", 0.5656, 0.6455, 0.3637], ["Mg", 0.8722, 0.0138, 0.7231], ["O", 0.4423, 0.5458, 0.5418], ["O", 0.4183, 0.2136, 0.75], ["O", 0.4955, 0.816, 0.3655], ["O", 0.907, 0.0778, 0.8124], ["O", 0.8757, 0.5412, 0.7178], ["Mg", 0.2211, 0.1721, 0.7703], ["Mg", 0.9047, 0.4969, 0.802], ["O", 0.7095, 0.3224, 0.7963], ["O", 0.4507, 0.4282, 0.6679], ["N", 0.5227, 0.2071, 0.3921], ["Y", 0.0911, 0.9179, 0.6696], ["O", 0.82, 0.4144, 0.3728], ["N", 0.7345, 0.0429, 0.4274], ["O", 0.131, 0.1476, 0.6972], ["Y", 0.1807, 0.8137, 0.3041], ["Mg", 0.9964, 0.4044, 0.5094], ["Y", 0.5217, 0.773, 0.5295], ["Y", 0.4364, 0.5095, 0.7552], ["O", 0.5773, 0.0539, 0.5643], ["Mg", 0.5407, 0.5125, 0.4782], ["Mg", 0.5089, 0.2068, 0.8249], ["O", 0.7457, 0.6295, 0.2219], ["O", 0.3452, 0.0569, 0.5054], ["O", 0.7928, 0.8121, 0.3546], ["O", 0.1457, 0.4265, 0.4616], ["Mg", 0.5428, 0.4922, 0.2417], ["O", 0.6432, 0.537, 0.7655], ["O", 0.5909, 0.4554, 0.3131], ["O", 0.8967, 0.2129, 0.712], ["N", 0.2116, 0.2912, 0.5826], ["O", 0.311, 0.0725, 0.6185], ["O", 0.6761, 0.9172, 0.7572], ["Y", 0.2753, 0.4648, 0.2806], ["O", 0.8075, 0.2985, 0.4755], ["O", 0.9291, 0.8742, 0.7324], ["N", 0.9086, 0.6988, 0.8306], ["Y", 0.4961, 0.984, 0.4245], ["Y", 0.8505, 0.6335, 0.3784], ["O", 0.0615, 0.3958, 0.2331], ["Y", 0.9377, 0.521, 0.6343], ["Y", 0.733, 0.1362, 0.7765], ["O", 0.7554, 0.9219, 0.5323], ["Mg", 0.0812, 0.3573, 0.7328], ["O", 0.9435, 0.6701, 0.2899], ["N", 0.9993, 0.2888, 0.3405], ["H", 0.7597, 0.3303, 0.2282], ["H", 0.0786, 0.441, 0.1977], ["H", 0.7791, 0.6279, 0.1859], ["H", 0.8694, 0.6387, 0.2608], ["H", 0.4656, 0.6039, 0.885], ["H", 0.987, 0.1518, 0.8317], ["H", 0.9194, 0.4029, 0.9036], ["H", 0.0866, 0.2625, 0.9175]]}, "structure_after_r2scan": {"lattice_angstrom": [[10.97, 0.0, 0.0], [-5.485, 9.5, 0.0], [0.0, 0.0, 24.435]], "sites_fractional": [["W", 0.1391, 0.6679, 0.0506], ["S", 0.8043, 0.3321, 0.9867], ["S", 0.8057, 0.3335, 0.1151], ["W", 0.3052, 0.9994, 0.0521], ["S", 0.9724, 0.6676, 0.9863], ["S", 0.9725, 0.6662, 0.1153], ["W", 0.1383, 0.166, 0.0519], ["S", 0.805, 0.8332, 0.987], ["S", 0.8048, 0.8338, 0.1156], ["W", 0.3062, 0.4987, 0.0507], ["S", 0.9703, 0.1641, 0.9878], ["S", 0.9709, 0.1671, 0.1161], ["W", 0.4714, 0.8329, 0.0515], ["S", 0.1396, 0.5005, 0.9863], ["S", 0.14, 0.5011, 0.1135], ["W", 0.4713, 0.3304, 0.0515], ["S", 0.139, 0.9999, 0.9875], ["S", 0.1381, 0.9993, 0.1164], ["W", 0.6382, 0.6664, 0.0513], ["S", 0.3077, 0.3307, 0.9883], ["S", 0.305, 0.3323, 0.1157], ["W", 0.8038, 0.9993, 0.0517], ["S", 0.4722, 0.6671, 0.9871], ["S", 0.4713, 0.6653, 0.1158], ["W", 0.6378, 0.1653, 0.0514], ["S", 0.306, 0.8349, 0.9869], ["S", 0.3046, 0.8322, 0.116], ["W", 0.8061, 0.5002, 0.0506], ["S", 0.471, 0.1642, 0.9871], ["S", 0.472, 0.1654, 0.1166], ["W", 0.9718, 0.8331, 0.0514], ["S", 0.6381, 0.4994, 0.9867], ["S", 0.6364, 0.4968, 0.1142], ["W", 0.9719, 0.3329, 0.0507], ["S", 0.6378, 0.999, 0.9869], ["S", 0.6375, 0.9992, 0.1161], ["Y", 0.4965, 0.8073, 0.8146], ["O", 0.225, 0.3556, 0.7818], ["N", 0.4955, 0.6041, 0.8452], ["Y", 0.169, 0.0812, 0.5408], ["Y", 0.011, 0.1957, 0.6302], ["Mg", 0.7162, 0.1583, 0.6338], ["Y", 0.3036, 0.8686, 0.568], ["Mg", 0.9345, 0.692, 0.5342], ["N", 0.2539, 0.6612, 0.292], ["Mg", 0.9629, 0.9117, 0.8195], ["O", 0.5087, 0.0246, 0.813], ["Mg", 0.709, 0.9627, 0.3548], ["N", 0.6933, 0.3466, 0.6262], ["O", 0.6008, 0.715, 0.6211], ["Mg", 0.6667, 0.3194, 0.326], ["O", 0.1037, 0.5387, 0.7741], ["Mg", 0.3057, 0.2351, 0.6492], ["O", 0.4795, 0.3236, 0.8752], ["O", 0.1151, 0.855, 0.5353], ["Y", 0.0068, 0.485, 0.3109], ["Mg", 0.502, 0.1794, 0.5724], ["Y", 0.6386, 0.3528, 0.715], ["O", 0.0117, 0.9941, 0.6038], ["O", 0.8852, 0.2567, 0.577], ["O", 0.5212, 0.6458, 0.2756], ["O", 0.1183, 0.7396, 0.6391], ["O", 0.6049, 0.7156, 0.4577], ["N", 0.5961, 0.3726, 0.5183], ["Y", 0.1561, 0.2564, 0.4001], ["O", 0.2326, 0.8756, 0.7404], ["Y", 0.3457, 0.5319, 0.6239], ["Y", 0.1685, 0.8261, 0.8289], ["Mg", 0.2285, 0.1544, 0.2578], ["Y", 0.6206, 0.5113, 0.5977], ["N", 0.415, 0.6866, 0.735], ["O", 0.643, 0.5154, 0.4128], ["O", 0.599, 0.0983, 0.7023], ["Y", 0.9111, 0.1757, 0.2626], ["O", 0.0123, 0.0483, 0.2515], ["N", 0.7092, 0.9685, 0.2729], ["Mg", 0.7616, 0.1072, 0.517], ["Y", 0.5753, 0.859, 0.6775], ["N", 0.1785, 0.0359, 0.8379], ["O", 0.7928, 0.0036, 0.651], ["Mg", 0.8449, 0.6753, 0.7493], ["O", 0.7925, 0.3194, 0.2661], ["O", 0.357, 0.3543, 0.2308], ["Y", 0.2014, 0.5, 0.8455], ["Y", 0.1534, 0.864, 0.4482], ["Mg", 0.2744, 0.2141, 0.8834], ["Mg", 0.4218, 0.0353, 0.7399], ["O", 0.2771, 0.221, 0.3382], ["O", 0.8312, 0.682, 0.5993], ["Mg", 0.2765, 0.3983, 0.5107], ["Mg", 0.8071, 0.858, 0.6032], ["Y", 0.2692, 0.6393, 0.4094], ["O", 0.9538, 0.3664, 0.851], ["O", 0.3762, 0.7512, 0.62], ["O", 0.1656, 0.3099, 0.8961], ["Mg", 0.3648, 0.1028, 0.3419], ["N", 0.3495, 0.7909, 0.4821], ["O", 0.3549, 0.337, 0.4523], ["Mg", 0.6991, 0.3698, 0.4398], ["O", 0.0798, 0.0502, 0.4534], ["O", 0.3007, 0.928, 0.3792], ["O", 0.347, 0.4935, 0.3705], ["Mg", 0.7652, 0.3603, 0.5461], ["O", 0.2979, 0.0224, 0.2695], ["Mg", 0.4632, 0.3648, 0.3721], ["Mg", 0.4839, 0.8033, 0.2833], ["Y", 0.2202, 0.6835, 0.7054], ["O", 0.2876, 0.7253, 0.8582], ["Y", 0.8178, 0.8488, 0.264], ["O", 0.9569, 0.5318, 0.546], ["Mg", 0.442, 0.228, 0.4659], ["O", 0.0826, 0.6696, 0.3846], ["O", 0.1286, 0.4641, 0.6613], ["Y", 0.8354, 0.8999, 0.4534], ["Mg", 0.8611, 0.256, 0.4047], ["Y", 0.6629, 0.5269, 0.8505], ["O", 0.9148, 0.7398, 0.456], ["Y", 0.5699, 0.6545, 0.3678], ["Mg", 0.8794, 0.0155, 0.7275], ["O", 0.4488, 0.5493, 0.5422], ["O", 0.4212, 0.2134, 0.7525], ["O", 0.5025, 0.8213, 0.3673], ["O", 0.9151, 0.0689, 0.8139], ["O", 0.8733, 0.528, 0.7183], ["Mg", 0.2239, 0.1684, 0.7698], ["Mg", 0.9128, 0.4934, 0.7989], ["O", 0.7052, 0.3284, 0.8026], ["O", 0.4549, 0.4272, 0.6676], ["N", 0.532, 0.2109, 0.3927], ["Y", 0.0967, 0.9173, 0.6686], ["O", 0.8311, 0.4176, 0.374], ["N", 0.7448, 0.0463, 0.4292], ["O", 0.1383, 0.1439, 0.6972], ["Y", 0.1888, 0.816, 0.3035], ["Mg", 0.0028, 0.4014, 0.5131], ["Y", 0.5364, 0.7799, 0.5315], ["Y", 0.4391, 0.5042, 0.7546], ["O", 0.5813, 0.0468, 0.566], ["Mg", 0.5492, 0.5155, 0.4793], ["Mg", 0.5036, 0.199, 0.8278], ["O", 0.7531, 0.6407, 0.2183], ["O", 0.3559, 0.0576, 0.5036], ["O", 0.7991, 0.8167, 0.356], ["O", 0.148, 0.4254, 0.4623], ["Mg", 0.5565, 0.4987, 0.2436], ["O", 0.648, 0.5384, 0.7629], ["O", 0.6095, 0.4576, 0.3123], ["O", 0.9057, 0.2187, 0.7179], ["N", 0.2168, 0.2942, 0.5825], ["O", 0.3157, 0.0738, 0.6165], ["O", 0.6831, 0.925, 0.7611], ["Y", 0.2882, 0.472, 0.282], ["O", 0.8149, 0.3002, 0.4776], ["O", 0.9356, 0.8716, 0.7335], ["N", 0.9169, 0.6879, 0.8299], ["Y", 0.5003, 0.9872, 0.4276], ["Y", 0.8544, 0.6336, 0.377], ["O", 0.074, 0.395, 0.2334], ["Y", 0.9429, 0.5144, 0.6358], ["Y", 0.7444, 0.1445, 0.7828], ["O", 0.7695, 0.9289, 0.5333], ["Mg", 0.0864, 0.3721, 0.7352], ["O", 0.951, 0.6737, 0.2887], ["N", 0.0104, 0.2933, 0.342], ["H", 0.7692, 0.3314, 0.2292], ["H", 0.0962, 0.4507, 0.2005], ["H", 0.7978, 0.6356, 0.1853], ["H", 0.8779, 0.643, 0.26], ["H", 0.4654, 0.5716, 0.8848], ["H", 0.0014, 0.1513, 0.8253], ["H", 0.9012, 0.3382, 0.8847], ["H", 0.0647, 0.2498, 0.8963]]}, "definitions": "The barrier for holes is the channel's valence edge less the insulator's, and that for electrons is the insulator's conduction edge less the channel's. By our own rule, the glass's valence edge passes over one filled level for every 20 anions, which in oxides usually puts it 0.2 to 0.7 eV under the highest, and with nitrogen can put it further. Its conduction edge passes over up to as many empty levels that are spread over fewer than ten atoms.", "notes_on_the_results": {"why_null": "Most of this design's stacks have no gap, so charge can cross their interfaces and pin the line-up. The mean barriers are left null, as are those of each stack with no gap."}, "run_times": ["r²SCAN and HSE06 on the channel in our DFT code, 2 runs (3 to 12 atoms): 22 to 28 s each on 16 vCPUs (AMD EPYC, Intel Xeon).", "melt, quench and vibrations of the glass with PET-MAD, 6 runs (111 atoms): 2,197 to 2,276 s each on 4 vCPUs (AMD EPYC).", "r²SCAN relaxation of the glass in our DFT code, 6 runs (111 atoms): 124 to 615 s each on 16 vCPUs (AMD EPYC, Intel Xeon).", "levels of the glass in our DFT code, once with HSE06 and twice with dielectric-dependent PBE0, 6 runs (111 atoms): 266 to 409 s each on 16 vCPUs (AMD EPYC).", "melt and quench of the film with PET-MAD, 16 runs (136 atoms): 1,553 to 2,861 s each on 4 vCPUs (AMD EPYC).", "relaxation of the sheet on the film with PET-MAD and D3, 16 runs (172 atoms): 192 to 574 s each on 4 vCPUs (AMD EPYC, Intel Xeon).", "r²SCAN+rVV10 relaxation of the stack in our DFT code, 16 runs (172 atoms): 74 to 234 s each on 16 vCPUs (AMD EPYC)."]}